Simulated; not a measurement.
{"formula": "LaNiIn4", "space_group": "Pmma", "property": "orbital make-up of the electronic states", "method": {"name": "r²SCAN, with Löwdin's projections of the states", "program": "our DFT code", "known_error": "In our tests on 61 crystals, our DFT code and VASP agreed within 0.05 eV on a centre and 1 point on a share nine times in ten, but another choice of orbitals often changes a share by 10 to 60% of itself, and typically moves a centre by 0.1 eV, or by 0.3 for an early metal's d and 0.7 for a metal's p."}, "notes": ["Our DFT code projects the states on free atoms' orbitals, made orthogonal by Löwdin's method, and our own script averages over energy, so counts and shares are approximate.", "A shell's centre is the mean energy of the middle 80% of its filled states, over all its element's atoms, and its marks are the means around their 10% and 90% points. Its count includes its share of the bonds, so a formally empty shell has one too.", "Energies are from the Fermi level, and states are counted down to −12 eV, or −17 for La 5d, In 5s and In 5p. A shell may have gaps between its marks, so its centre is a mean and needn't be a level. Weight in a distant band can pull a mark far out, and the centre too.", "Densities of states are of both spins, and are converged to about 5%, except beside narrow peaks and in dips. Those at the Fermi level are averaged over about 0.1 eV, so beside a steep edge they take in its tail.", "The rest of the states lies in shells that aren't named, such as most elements' outer s, or in no orbital, as between the atoms. Most metals' empty p shells aren't projected on, so their neighbours' counts and shares take in part of that weight.", "The d shell of La is wide enough to take in part of the neighbours' states, so its weight in the filled states and at the Fermi level can be too high.", "The f shell of La is empty in the free atom, so its count is mixed in from other states, and its weight in the filled states and at the Fermi level depends much on the projection.", "These states are calculated without spin–orbit coupling, which would split In 5p."], "values": {"filled_shells": {"La 5d": {"electrons_per_atom": 2.2, "centre_eV": -2.32, "lower_mark_eV": -6.1, "upper_mark_eV": -0.3}, "La 4f": {"electrons_per_atom": 0.2, "centre_eV": -1.4, "lower_mark_eV": -3.9, "upper_mark_eV": -0.1}, "Ni 3d": {"electrons_per_atom": 8.9, "centre_eV": -2.07, "lower_mark_eV": -2.9, "upper_mark_eV": -1.2}, "In 5s": {"electrons_per_atom": 1.1, "centre_eV": -5.85, "lower_mark_eV": -9.0, "upper_mark_eV": -2.2}, "In 5p": {"electrons_per_atom": 2.0, "centre_eV": -3.4, "lower_mark_eV": -7.7, "upper_mark_eV": -1.0}}, "states_at_the_fermi_level_per_eV_per_atom": 0.6, "mean_states_per_eV_per_atom_in_ranges_from_the_fermi_level": {"−1.5 to 0 eV": 0.49, "−0.3 to 0 eV": 0.53, "0 to 0.3 eV": 0.6, "0 to 1.5 eV": 0.69}, "shares_at_the_fermi_level_percent": {"La 5d": 30, "In 5p": 27, "Ni 3d": 20, "In 5s": 14, "La 4f": 4, "the rest": 4}, "states_at_the_fermi_level_per_eV_per_atom_of_its_element": {"La 5d": 1.09, "La 4f": 0.15, "Ni 3d": 0.73, "In 5s": 0.13, "In 5p": 0.25}}, "structure": {"cell": {"a": 8.481, "b": 4.356, "c": 7.514}, "sites": [["La", "2e", 0.25, 0, 0.3807], ["Ni", "2e", 0.25, 0, 0.8086], ["In", "2a", 0, 0, 0], ["In", "2f", 0.25, 0.5, 0.0555], ["In", "4j", 0.0744, 0.5, 0.6859]], "relaxed_in": "r²SCAN", "starting_structure": "a guess, made by putting other elements into a structure that a learned potential had relaxed, and scaling its cell"}, "ground_state": {"method": "r²SCAN", "program": "our DFT code", "energy_above_hull_meV_per_atom": 99, "magnetic_order": "none"}, "notes_on_the_results": {"notes": ["Within 1.5 eV of the Fermi level the density of states, per eV and atom and averaged over about 0.1 eV, is highest (1.37) at the upper end of that range. Within 1.5 eV of the Fermi level it is lowest (0.22) at −0.55 eV.", "The remaining notes are on the crystal's structure and ground state.", "The crystal lies 99 meV per atom above another structure of this formula, a measured one (COD 1536387) in space group Cmcm."]}, "run_times": {"this_property": ["Our DFT code, r²SCAN single point with density of states (12 atoms, 200 k-points, 1,080-point k-mesh for the density of states): 45 s on 16 vCPUs (AMD EPYC)."]}}